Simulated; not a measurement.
{"formula": "Bi2ZnB2O7", "space_group": "Pba2", "property": "relaxed structure and ground state", "method": {"name": "HSEsol", "program": "dft", "in_general": "The crystal is relaxed with density functional theory in a plane-wave PAW code, using HSEsol, a hybrid of PBEsol with a quarter of exact exchange at short range, with spin. DFT starts from a learned potential's guess (PET-MAD or PET-OMat) where that lies near the starting structure, and from the starting structure too where the guess goes far. A few collinear magnetic orders are tried wherever a moment survives, and the relaxation keeps the starting symmetry unless such an order lowers it. All this is at 0 K, for perfectly ordered crystals, without zero-point energy, spin–orbit coupling, a Hubbard U or long-range dispersion forces. Here r²SCAN relaxes each crystal first and searches its magnetic orders. HSEsol then relaxes it again on a coarser k-mesh, and its energy is corrected to the usual mesh by the change that r²SCAN shows between the two. In HSE06, where we tested it, that leaves an error of about 2 meV per atom in an insulator, and up to 20 in a metal. Where both functionals give a crystal no moments and a gap of over 0.15 eV, and r²SCAN shows that the coarser mesh displaces its structure, that is corrected in the same way.", "caveats": ["Spin–orbit coupling, which is left out, may narrow this gap. In our tests on 266 insulators with bismuth, pooled over methods from PBE and r²SCAN to hybrids and G₀W₀, it took 0.45 eV off the gap in the median, and up to 1.7.", "HSEsol keeps HSE06's screening length, which HSE06's authors chose partly by its agreement with 13 solids' measured band gaps, and this crystal may have been among them."]}, "values": {"volume_Å3_per_atom": 11.88, "density_g_per_cm3": 7.19, "formation_energy_eV_per_atom": -1.886, "band_gap_eV": 3.62, "least_direct_gap_eV": 3.85, "magnetic_order": "none"}, "structure": {"cell": {"a": 10.737, "b": 10.93, "c": 4.857}, "sites": [["Bi", "4c", 0.0155, 0.187, 0.0032], ["Bi", "4c", 0.1797, 0.5331, 0], ["Zn", "4c", 0.2413, 0.2596, 0.5116], ["B", "4c", 0.0149, 0.6274, 0.4562], ["B", "4c", 0.1163, 0.981, 0.4997], ["O", "2a", 0, 0, 0.6241], ["O", "2b", 0, 0.5, 0.3676], ["O", "4c", 0.0218, 0.6425, 0.7531], ["O", "4c", 0.0867, 0.2984, 0.3309], ["O", "4c", 0.1303, 0.6725, 0.3131], ["O", "4c", 0.1357, 0.0251, 0.2443], ["O", "4c", 0.1984, 0.9155, 0.6477], ["O", "4c", 0.1991, 0.1732, 0.8427]], "relaxed_in": "HSEsol", "starting_structure": "a measured one from the Crystallography Open Database", "before_relaxation": {"space_group": "Pba2", "cell": {"a": 10.823, "b": 11.016, "c": 4.884}, "sites": [["Bi", "4c", 0.0155, 0.1881, 0], ["Bi", "4c", 0.1813, 0.5331, 0.002], ["Zn", "4c", 0.2403, 0.2593, 0.5101], ["B", "4c", 0.0143, 0.626, 0.4534], ["B", "4c", 0.1162, 0.9792, 0.4934], ["O", "2a", 0, 0, 0.6204], ["O", "2b", 0, 0.5, 0.3654], ["O", "4c", 0.0214, 0.6423, 0.7556], ["O", "4c", 0.0863, 0.3003, 0.3263], ["O", "4c", 0.1303, 0.672, 0.3135], ["O", "4c", 0.1362, 0.0229, 0.2442], ["O", "4c", 0.1957, 0.912, 0.6478], ["O", "4c", 0.1997, 0.1749, 0.8457]]}}, "measured": ["Measured at an unlisted temperature: a = 10.823 Å, b = 11.016 Å and c = 4.884 Å (Li et al., Crystal Growth & Design, 2009; COD 4509555). The relaxed volume is 2.1% smaller. In the measured cell, the relaxed fractional coordinates put every atom within 0.05 Å of its measured place."], "notes_on_the_results": {"notes": ["Relaxed Bi₂ZnB₂O₇: space group Pba2, 48 atoms in the primitive cell, 11.88 Å³ per atom, 7.19 g/cm³", "Neighbours: Bi1 has 6 O at 2.12 to 2.76 Å [2 more O at 3.06 to 3.08 Å]. Bi2 has 6 O at 2.15 to 2.65 Å [2 more O at 3.13 to 3.19 Å]. Zn has 4 O (1 at 1.92, 2 at 1.93 and 1 at 1.94 Å) [ZnO₄ tetrahedron, angles 103 to 120°]. B1 has 4 O at 1.45 to 1.50 Å. B2 has 3 O (1 at 1.34, 1 at 1.35 and 1 at 1.40 Å). O1 and O2 have 2 B at 1.40 to 1.47 Å (129 to 146° apart) and 2 Bi at 2.65 to 2.76 Å. O3 and O6 have 1 B at 1.35 to 1.45 Å and 2 Bi at 2.26 to 2.48 Å. O4 has 1 B at 1.49 Å, 1 Zn at 1.93 Å and 1 Bi at 2.15 Å. O5 has 1 B at 1.50 Å, 1 Zn at 1.93 Å (B–O–Zn 121°) and 2 Bi at 2.22 and 2.66 Å. O7 has 1 B at 1.34 Å, 1 Zn at 1.94 Å (B–O–Zn 120°) and 1 Bi at 2.51 Å. O8 has 1 Zn at 1.92 Å and 2 Bi at 2.12 and 2.15 Å. The shortest Bi–B distance is 3.01 Å, Bi–Zn 3.49 Å and Bi–Bi 3.68 Å.", "Formation energy: −1.886 eV per atom, from rhombohedral Bi (space group R-3m), hcp Zn (space group P6_3/mmc), α-rhombohedral B (space group R-3m) and O₂ molecules.", "Magnetism: no moments.", "r²SCAN had relaxed the crystal to 12.18 Å³ per atom.", "Band gap (HSEsol): 3.62 eV, indirect, from Γ to the zone-boundary point k = (0, 0, 0.5). The least direct gap is 3.85 eV, at the zone-boundary point k = (0, 0, 0.5). Spin–orbit coupling, which is left out, may narrow this gap. In our tests on 266 insulators with bismuth, pooled over methods from PBE and r²SCAN to hybrids and G₀W₀, it took 0.45 eV off the gap in the median, and up to 1.7. On this structure r²SCAN's gap is 2.97 eV, and its least direct gap is 3.17 eV. Here k is in the reciprocal axes of the conventional cell."]}, "run_times": {"this_calculation": ["The learned potential PET-MAD, first guess at the structure, which DFT may not use (48 atoms): 22 s on 4 vCPUs (AMD EPYC).", "r²SCAN single point, 3 runs (48 atoms): from 23 s to 36 s (both of those: 72 k-points) on 16 vCPUs, summing to 89 s.", "r²SCAN single point (48 atoms, 8 k-points): 28 s on 4 vCPUs (AMD EPYC).", "r²SCAN relaxation (48 atoms, 16 k-points, 6 steps): 63 s on 16 vCPUs (Intel Xeon).", "HSEsol relaxation (48 atoms, 8 k-points, 9 steps): 27 min on 16 vCPUs (Intel Xeon).", "r²SCAN single point with band energies, 2 runs (48 atoms, 24 k-points): 16 s (bands at 16 k-points) and 36 s (bands at 54 k-points) on 16 vCPUs (AMD EPYC).", "HSEsol single point with band energies (48 atoms, 45 k-points, bands at 1 k-point): 6.5 min on 32 vCPUs (AMD EPYC).", "Together these used 12 vCPU-hours."]}}